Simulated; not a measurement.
{"formula": "Pd2MnGe", "space_group": "Fm-3m", "property": "surface energy and work function", "of": {"face": "(1 0 0)", "terminations": ["2 Pd, with MnGe at 1.55 Å beneath it as cut", "MnGe, with 2 Pd at 1.55 Å beneath it as cut"]}, "method": {"name": "r²SCAN on a slab", "program": "dft", "known_error": "In our r²SCAN tests on four faces of Fe and Ni, work functions were 0.25 to 1.0 eV too low, and Fe's mean surface energy matched measurement; other magnets' are untested."}, "notes": ["The slab was started in the crystal's magnetic order, and no other was tried at the face.", "The surface stress is rough: in our test on one face of a metal, it went from 0.8 to 1.9 N/m with the mesh and the thickness.", "The moments are sizes, for each element's outermost atoms, however deep those lie. Each is within a sphere whose radius is about 0.4 of its atom's shortest bond, so a change in that bond at the face changes the value by that alone.", "The cut breaks 20.9 Pd–Ge (2.68 Å), 20.9 Pd–Mn (2.68 Å), 10.5 Mn–Ge (3.09 Å) and 10.5 Pd–Pd (3.09 Å) bonds per nm², for the two new faces together.", "The slab's two sides differ, so its energy and stress are their means, and any pair of numbers is in the order of the terminations.", "The slab is bare and stoichiometric. A learned potential (PET-OMat) chose its cut and starting positions, from which r²SCAN relaxed it, with its middle held. A reconstruction may have been missed, and no other thickness was tried.", "The remaining notes are on the crystal's structure and ground state.", "r²SCAN can give a metal moments that are too large, or that the real one lacks, and can choose the wrong order."], "structure": {"cell": {"a": 6.187}, "sites": [["Pd", "8c", 0.25, 0.25, 0.25], ["Mn", "4a", 0, 0, 0], ["Ge", "4b", 0.5, 0.5, 0.5]], "relaxed_in": "r²SCAN", "starting_structure": "a calculated one from the Materials Project", "slab": {"atoms": 16, "thickness_A": 12.4, "surface_cell": {"a": 4.37, "b": 4.37, "gamma": 90.0}}}, "values": {"mean_surface_energy_J_per_m2": 1.38, "work_function_eV": [4.7, 3.86], "mean_tensile_surface_stress_averaged_over_directions_N_per_m": 2.1, "outer_atoms_move_out_from_slab_middle_A": [{"Pd": -0.11}, {"Mn": 0.0, "Ge": -0.05}], "moment_within_spheres_of_topmost_atoms_μB": [{"Mn": 4.09}, {"Mn": 4.32}], "their_moment_within_spheres_in_the_crystal_μB": [{"Mn": 4.11}, {"Mn": 4.11}]}, "ground_state": {"method": "r²SCAN", "program": "dft", "energy_above_hull_meV_per_atom": 63, "magnetic_order": "ferromagnetic"}, "notes_on_the_results": {"notes": ["Another cut of this face gives 1.4 J/m²."]}, "run_times": {"this_property": ["The learned potential PET-OMat, first guess at the structure, which DFT may not use (4 atoms): 9 s on 4 vCPUs (Intel Xeon).", "The learned potential PET-OMat, screening and relaxations of candidate slabs, 3 runs (at most 96 atoms): from 35 s (1 face) to 2.0 min (8 faces) on 16 vCPUs (AMD EPYC), summing to 3.4 min.", "r²SCAN relaxation in a fixed cell (20 atoms, 54 k-points, spin-polarised, cell with vacuum, 4 steps): 75 s on 4 vCPUs (Intel Xeon 6975P-C).", "r²SCAN relaxation in a fixed cell, 4 runs (spin-polarised, cell with vacuum): from 24 s (12 atoms, 81 k-points, 5 steps) to 84 s (32 atoms, 45 k-points, 5 steps) on 16 vCPUs, summing to 3.6 min.", "r²SCAN single point, 6 runs (spin-polarised): from 80 s (4 atoms, 3,211 k-points) to 6.6 min (24 atoms, 104 k-points, cell with vacuum) on 4 vCPUs, summing to 17 min.", "r²SCAN single point, 4 runs (spin-polarised): from 23 s (12 atoms, 169 k-points, cell with vacuum) to 1.7 min (32 atoms, 91 k-points, cell with vacuum) on 16 vCPUs (AMD EPYC), summing to 3.8 min.", "Together these used 4.1 vCPU-hours.", "These runs were for 5 cuts of its faces together."]}}